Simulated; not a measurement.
{"formula": "Cs3Ge2BO7", "space_group": "C2/c", "property": "spin–orbit splittings at the band edges", "method": {"name": "r²SCAN with spin–orbit coupling", "program": "dft", "known_error": "In our tests on 11 semiconductors with no atom heavier than tellurium, r²SCAN's split-off energies were typically 5% under the measured ones (in Carrier and Wei, arXiv:cond-mat/0403409), while its gaps are usually too narrow, and its spin splittings have had only one test against measurement (Sakano et al., arXiv:1205.3005)."}, "notes": ["The bands, and so the gap, were made self-consistent with spin–orbit coupling, with no atom moved.", "The crystal has an inversion, which with time reversal keeps every level twofold, so no band's spins are split.", "Coordinates of k are in the reciprocal axes of the conventional cell.", "The remaining notes are on the crystal's structure and ground state.", "The gap in r²SCAN is typically 20 to 30% too narrow, by our tests."], "values": {"r²SCAN_gap_without_the_coupling_eV": 4.52, "r²SCAN_gap_with_the_coupling_eV": 4.52, "valence_top_at": "near k = (0.5, 0.83, −0.42)", "conduction_bottom_at": "Γ", "valence_spin_splitting_meV": 0, "valence_spin_splitting_coefficient_α_eV_Å": 0, "conduction_spin_splitting_meV": 0, "conduction_spin_splitting_coefficient_α_eV_Å": 0}, "structure": {"cell": {"a": 9.716, "b": 16.52, "c": 7.386, "beta": 126.8}, "sites": [["Cs", "4e", 0, 0.0164, 0.25], ["Cs", "8f", 0.2111, 0.1926, 0.723], ["Ge", "8f", 0.1472, 0.408, 0.7224], ["B", "4e", 0, 0.4397, 0.25], ["O", "4e", 0, 0.6458, 0.25], ["O", "8f", 0.0832, 0.3847, 0.4482], ["O", "8f", 0.136, 0.4882, 0.2674], ["O", "8f", 0.1501, 0.1285, 0.08]], "relaxed_in": "r²SCAN", "starting_structure": "a guess, made by putting other elements into another crystal's structure, and relaxing or resizing it with learned potentials"}, "ground_state": {"method": "r²SCAN", "program": "dft", "energy_above_hull_meV_per_atom": 0, "magnetic_order": "none"}, "notes_on_the_results": {"notes": ["Without the coupling, neither edge is a threefold level that lies clear of the other bands, so no split-off energy is given."]}, "run_times": {"this_property": ["r²SCAN+SOC single point with band energies (26 atoms, 3×3×3 k-mesh, with a search for the band edges over many further k-points): 13 s on 16 vCPUs (AMD EPYC)."]}}